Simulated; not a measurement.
{"formula": "La2MoO5", "space_group": "P4/m", "property": "a calculation that gave no result", "of": {"calculation": "a slab", "settings": {"faces": 3, "most_electrons": 3000, "hybrid_electrons": 1650, "states": true, "thickness": 12, "hybrid": true}, "face": "(0 0 1)", "cut": "1 of 2"}, "method": {"name": "a slab, for the crystal as relaxed in r²SCAN+U (U = 2.7 eV on Mo)", "program": "dft"}, "notes": ["Those differ slightly, which adds to the error of any difference between the runs, and can by itself fail a check.", "The remaining notes are on the crystal's structure and ground state.", "The gap in r²SCAN+U may be too narrow, but a U on Mo or W can also open a gap in a crystal that is really a metal.", "r²SCAN+U can choose the wrong magnetic order, or give one to a crystal that really has none."], "caution": "The crystal's structure or ground state is in some doubt; see the notes after the results.", "structure": {"cell": {"a": 12.619, "c": 6.167}, "sites": [["La", "4j", 0.0925, 0.268, 0], ["La", "4j", 0.2255, 0.6159, 0], ["La", "4k", 0.1091, 0.7947, 0.5], ["La", "4k", 0.297, 0.3913, 0.5], ["Mo", "2g", 0, 0, 0.1844], ["Mo", "2h", 0.5, 0.5, 0.1939], ["Mo", "4i", 0, 0.5, 0.2646], ["O", "4j", 0.1003, 0.4634, 0], ["O", "4k", 0.1043, 0.4627, 0.5], ["O", "8l", 0.0432, 0.145, 0.2725], ["O", "8l", 0.0514, 0.6385, 0.2388], ["O", "8l", 0.2429, 0.2568, 0.2475], ["O", "8l", 0.3504, 0.5436, 0.2626]], "relaxed_in": "r²SCAN+U (U = 2.7 eV on Mo)", "starting_structure": "a calculated one from the Open Quantum Materials Database"}, "ground_state": {"method": "r²SCAN+U", "program": "dft", "energy_above_hull_meV_per_atom": 49, "magnetic_order": "antiferromagnetic"}, "notes_on_the_results": {"notes": ["The slab of (0 0 1) gave no values. A run needed more time or memory than it was given.", "The remaining notes are on the crystal's structure and ground state.", "A U works against bonds between atoms of Mo or W, and favours moments in their place: in our tests with r²SCAN, it removed the pairs of MoO₂'s measured structure, and took the real La₂Mo₂O₇ from 9 to 67 meV per atom above the hull. This crystal has such bonds, so its energy above the hull is probably too high. Here such atoms have moments and lie near enough to bond, so those moments, the structure and any gap may be false."]}, "run_times": {"this_calculation": ["The learned potential PET-OMat, first guess at the structure, which DFT may not use (128 atoms): 12 s on 4 vCPUs (AMD EPYC).", "The learned potential PET-OMat, screening and relaxations of candidate slabs, 4 runs: from 8 s (at most 96 atoms) to 4.4 min (at most 200 atoms, 2 faces) on 16 vCPUs, summing to 8.4 min.", "r²SCAN+U single point, out of memory, 3 runs (256 atoms, spin-polarised, cell with vacuum): from 17 s (25 k-points) to 2.1 min (4 k-points) on 32 vCPUs (Intel Xeon), summing to 3.7 min.", "r²SCAN+U single point, 2 runs (256 atoms, 4 k-points, spin-polarised, cell with vacuum): 27 to 58 min each on 32 vCPUs (Intel Xeon).", "r²SCAN+U single point, 4 runs (128 atoms, spin-polarised): from 55 s (2×2×2 k-mesh) to 6.5 min (3×3×3 k-mesh) on 16 vCPUs, summing to 13 min.", "r²SCAN+U relaxation in a fixed cell, 2 runs (128 atoms, spin-polarised, 10 steps): 5.5 min (2×2×2 k-mesh) and 19 min (4 k-points, cell with vacuum) on 16 vCPUs (AMD EPYC).", "r²SCAN+U relaxation in a fixed cell, out of memory (256 atoms, 4 k-points, spin-polarised, cell with vacuum): 4.5 min on 32 vCPUs (Intel Xeon).", "r²SCAN+U single point with band energies, 2 runs (128 atoms, bands at 1 k-point, spin-polarised): 50 s (4 k-points) and 1.8 min (2 k-points) on 16 vCPUs.", "HSE06 single point (128 atoms, 2 k-points, spin-polarised): 4.9 min on 32 vCPUs (AMD EPYC).", "PBEsol+U single point, 2 runs (128 atoms, 2 k-points, spin-polarised): 50 to 82 s each on 16 vCPUs (AMD EPYC).", "PBEsol+U search for the lowest filling of the orbitals (128 atoms, 2 k-points, spin-polarised, light settings): 5.7 min on 16 vCPUs (AMD EPYC).", "HSE06 single point (128 atoms, 2 k-points, spin-polarised): 2.4 h on 32 vCPUs (AMD EPYC).", "Together these used 145 vCPU-hours."]}}